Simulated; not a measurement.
{"material": "amorphous SiO₂/largely crystalline HfO₂ with an oxide layer of Te", "family": "dipole layers between amorphous silica and largely crystalline hafnia", "design": {"dopant": "Te", "codopant": null, "share": 50}, "added_cations_1e14_per_cm2": {"Te": 7.26}, "method": "Learned potentials made this structure. NEP89 quenched the two films, and PET-MAD relaxed them, and then, with every mass set to 25 u, melted the middle of the stack at 5000 K, held it at 3200 K for 4.5 ps, cooled it to 1400 K in 9 ps and then to 100 K, and relaxed it. r²SCAN at 500 eV (PAW, Γ point, dipole correction) then relaxed it for up to 12 steps, towards 0.12 eV/Å. Atoms tagged 0 stayed where the potentials put them, and those tagged 2 moved as one body. The undoped stacks' and crystalline oxides' values were calculated beforehand in the DFT code, with the same PAW files. A threshold shift is the vacuum step of a blank, which is the same stack with a layer of HfO₂, less this stack's.", "check_against_measurements": "This method missed its check: for six elements, differences between mean shifts were 0.32 V off, where 0.25 was allowed and predicting no change gives 0.44. That supports a large change's direction, and not its size. The other quantities are unchecked. No measured shift was compared for Te.", "limits": "There is no silicon channel, gate metal or fixed charge, and the layer was put at the interface by hand. The potentials have no explicit long-range electrostatics. PET-MAD's energies favour large dipoles more than r²SCAN's do, so it probably exaggerates differences between layers. The slab's free faces can set its gap. The melt's height is fixed by an assumed volume for each oxide, which the added thickness mostly repeats.", "note": "This is one small glass. Its step scatters from glass to glass by 0.6 to 1.2 V, depending on the layer, so only the mean of many is a prediction. A state's shares are as the DFT code divides it among the atoms, and another division would give other shares.", "zero_of_the_shifts": "The blank only adds HfO₂ to HfO₂, which should shift nothing, yet its vacuum step lies 0.26 ± 0.05 V from that of the stack with no layer, for an unknown cause. So the zero of these shifts is unsure by about that much, and those from the blank were mostly more negative than the measured ones.", "threshold_shift_of_all_cells_V": {"mean": -0.907, "standard_error": 0.072, "cells": 128, "mean_from_the_stack_with_no_layer": -0.642}, "r2SCAN": {"vacuum_step_hafnia_less_silica_eV": 0.475, "slab_gap_eV": 2.936, "highest_filled_state_shares": {"O": 0.93, "Si": 0.0, "Hf": 0.07, "Te": 0.0}, "lowest_empty_state_shares": {"O": 0.46, "Si": 0.01, "Hf": 0.04, "Te": 0.5}, "threshold_shift_V": -2.115, "largest_force_left_eV_per_angstrom": 0.262, "dopants": {"Te": {"effective_coordination_number": 3.3, "oxygen_bond_angstrom": 1.922, "share_of_its_oxygens_on_Si": 0.26, "share_of_its_oxygens_on_Hf": 0.48}}, "Si_O_Si_bridges": 44, "oxygens_on_one_Si": 8, "O_O_bonds": 0}, "HSE06_on_that_structure": {"vacuum_step_hafnia_less_silica_eV": 0.518, "slab_gap_eV": 3.851}, "structure_from_the_learned_potentials": {"cell_angstrom": [10.5, 10.5, 30.0], "elements": "O O Si O Si O Si O O O O Si O Si O O Si O O O O O O Si O O O O Si O O O Si Si Si O O Si O O Si O Si O O Si Si O O Si O Si Si O Si Si O O O O O O O O O O O Si O O Si Si O O Hf Hf O O O Hf Hf O O O O Hf Hf O Hf O Hf Hf O O O O O O O Hf Hf O O O O O O O O O Hf Hf O O O Hf Hf O O Hf O Hf O O O O Hf O Hf Hf O Hf Hf O O O O O Hf O Hf O O O O O O O Te Te O Te O Te O O O O Te O O Te Te O O O O Te", "tags": "000011001110110101010000001100001000010110110011101011110100011001001010111221221112122122212111212211112111122112121222212221112221122212121221111111111111111111111111", "positions_angstrom": [[2.664, 7.051, 7.422], [5.564, 3.476, 7.894], [6.219, 0.589, 6.924], [2.446, 10.055, 8.834], [6.794, 1.936, 12.022], [7.371, 10.148, 9.952], [6.163, 3.412, 6.393], [1.375, 8.033, 5.39], [8.359, 9.099, 11.979], [6.83, 6.566, 10.029], [0.115, 7.96, 11.953], [8.824, 4.387, 7.211], [8.28, 2.107, 12.611], [7.312, 1.49, 16.243], [7.292, 1.156, 8.036], [0.525, 5.46, 11.101], [5.41, 6.345, 5.9], [4.21, 6.968, 9.846], [6.736, 7.254, 5.591], [10.484, 9.701, 10.083], [0.376, 8.959, 7.641], [8.032, 5.595, 7.891], [9.531, 3.603, 8.452], [0.558, 3.048, 8.474], [3.46, 4.846, 8.472], [6.916, 9.828, 6.189], [5.729, 3.0, 12.573], [6.794, 2.152, 10.414], [0.179, 8.973, 6.043], [4.008, 6.889, 5.206], [3.392, 2.081, 8.494], [5.607, 4.732, 5.576], [1.072, 3.97, 11.295], [7.649, 8.38, 6.381], [3.836, 6.4, 8.35], [9.908, 4.815, 6.071], [5.872, 1.86, 5.927], [9.932, 9.403, 11.597], [5.21, 6.528, 7.498], [1.42, 7.644, 9.721], [9.635, 1.738, 11.796], [7.77, 8.082, 7.992], [5.514, 7.059, 10.814], [9.379, 6.945, 9.782], [9.162, 8.438, 5.744], [3.307, 0.58, 7.872], [8.004, 6.808, 8.941], [10.272, 0.327, 12.341], [0.109, 2.978, 12.145], [0.934, 4.253, 5.965], [2.49, 4.129, 12.046], [4.21, 3.451, 8.758], [7.745, 1.17, 9.553], [6.347, 0.384, 12.298], [1.114, 9.118, 9.048], [6.942, 9.654, 11.41], [0.987, 2.714, 5.344], [4.454, 3.498, 10.381], [1.383, 4.032, 7.495], [1.86, 5.415, 5.332], [4.829, 0.07, 7.62], [1.236, 3.136, 9.919], [9.225, 1.539, 10.207], [2.594, 0.757, 6.417], [7.766, 3.491, 6.412], [7.05, 7.435, 17.252], [0.278, 0.039, 5.536], [2.464, 6.873, 5.802], [5.74, 8.603, 11.292], [0.528, 1.597, 7.725], [0.25, 6.971, 10.64], [1.073, 1.298, 6.195], [9.905, 3.738, 17.369], [8.843, 1.651, 15.641], [8.769, 5.295, 20.658], [2.461, 8.768, 24.374], [0.99, 8.771, 22.98], [0.079, 1.876, 19.414], [8.961, 8.779, 22.773], [2.463, 1.766, 24.373], [8.471, 9.047, 20.755], [10.122, 10.385, 21.143], [4.791, 5.336, 18.936], [1.315, 0.02, 24.794], [10.176, 5.428, 19.192], [2.462, 5.264, 24.371], [10.378, 3.518, 23.258], [2.332, 3.522, 20.446], [7.715, 5.27, 24.358], [3.76, 7.017, 24.743], [5.125, 7.019, 23.268], [3.605, 1.638, 20.661], [3.758, 0.017, 24.748], [7.577, 3.231, 20.188], [4.392, 3.653, 16.582], [8.823, 0.253, 18.921], [8.962, 1.769, 22.776], [3.732, 3.057, 14.038], [0.993, 5.267, 22.975], [5.122, 0.018, 23.27], [3.528, 5.167, 20.714], [4.25, 7.843, 18.607], [4.728, 10.464, 21.026], [6.599, 4.753, 16.705], [3.707, 8.772, 22.787], [4.422, 6.418, 14.939], [10.123, 6.937, 21.202], [6.21, 2.045, 15.133], [4.826, 3.564, 21.138], [6.237, 8.77, 22.974], [5.126, 3.518, 23.267], [0.749, 3.677, 19.126], [10.019, 3.636, 21.098], [6.239, 1.767, 22.981], [8.814, 4.406, 14.925], [10.38, 7.019, 23.256], [3.392, 8.834, 20.724], [9.012, 7.022, 24.726], [6.569, 0.016, 24.792], [7.714, 8.77, 24.359], [8.965, 5.271, 22.773], [6.226, 7.065, 19.462], [1.315, 3.519, 24.794], [9.01, 0.021, 24.736], [3.711, 1.765, 22.787], [2.215, 0.087, 21.024], [0.747, 10.452, 19.4], [7.112, 2.313, 17.592], [7.716, 1.768, 24.363], [10.377, 0.021, 23.26], [3.759, 3.514, 24.743], [8.194, 9.301, 17.701], [8.772, 1.641, 20.593], [6.239, 5.27, 22.973], [6.57, 3.522, 24.788], [1.317, 7.016, 24.789], [4.904, 7.055, 21.071], [9.01, 3.52, 24.729], [0.809, 7.116, 19.605], [3.711, 5.265, 22.787], [6.29, 3.694, 18.712], [0.993, 1.77, 22.978], [6.571, 7.02, 24.787], [7.547, 0.211, 21.202], [7.127, 10.411, 16.435], [1.993, 3.18, 17.497], [0.868, 10.281, 17.213], [9.502, 8.439, 16.251], [10.027, 3.166, 15.619], [5.35, 3.782, 14.968], [2.352, 6.947, 21.0], [5.668, 7.328, 13.986], [1.928, 8.79, 19.336], [8.011, 5.965, 16.384], [7.288, 6.482, 14.573], [6.963, 8.908, 19.258], [5.389, 6.322, 12.289], [2.609, 0.99, 18.884], [3.521, 6.377, 17.637], [7.62, 7.093, 20.933], [7.391, 5.436, 19.078], [3.811, 2.71, 12.083], [3.382, 1.937, 17.366], [9.822, 8.518, 19.099], [1.491, 7.337, 17.196], [2.263, 5.628, 18.88], [4.599, 2.378, 18.831], [0.84, 8.787, 16.11]]}, "structure_after_r2SCAN": {"cell_angstrom": [10.5, 10.5, 30.0], "elements": "O O Si O Si O Si O O O O Si O Si O O Si O O O O O O Si O O O O Si O O O Si Si Si O O Si O O Si O Si O O Si Si O O Si O Si Si O Si Si O O O O O O O O O O O Si O O Si Si O O Hf Hf O O O Hf Hf O O O O Hf Hf O Hf O Hf Hf O O O O O O O Hf Hf O O O O O O O O O Hf Hf O O O Hf Hf O O Hf O Hf O O O O Hf O Hf Hf O Hf Hf O O O O O Hf O Hf O O O O O O O Te Te O Te O Te O O O O Te O O Te Te O O O O Te", "tags": "000011001110110101010000001100001000010110110011101011110100011001001010111221221112122122212111212211112111122112121222212221112221122212121221111111111111111111111111", "positions_angstrom": [[2.664, 7.051, 7.422], [5.564, 3.476, 7.894], [6.219, 0.589, 6.924], [2.446, 10.055, 8.834], [6.598, 1.864, 12.086], [7.142, 10.088, 9.95], [6.163, 3.412, 6.393], [1.375, 8.033, 5.39], [8.343, 9.1, 11.901], [6.771, 6.538, 10.022], [0.1, 8.016, 11.944], [8.824, 4.387, 7.211], [8.102, 2.117, 12.634], [6.008, 0.792, 16.556], [7.292, 1.156, 8.036], [0.568, 5.489, 11.133], [5.41, 6.345, 5.9], [4.178, 7.02, 9.811], [6.736, 7.254, 5.591], [10.5, 9.769, 10.081], [0.376, 8.959, 7.641], [8.032, 5.595, 7.891], [9.531, 3.603, 8.452], [0.558, 3.048, 8.474], [3.46, 4.846, 8.472], [6.916, 9.828, 6.189], [5.396, 2.774, 12.631], [6.604, 2.06, 10.466], [0.179, 8.973, 6.043], [4.008, 6.889, 5.206], [3.392, 2.081, 8.494], [5.607, 4.732, 5.576], [1.017, 3.958, 11.319], [7.649, 8.38, 6.381], [3.836, 6.4, 8.35], [9.908, 4.815, 6.071], [5.872, 1.86, 5.927], [9.905, 9.455, 11.579], [5.21, 6.528, 7.498], [1.374, 7.658, 9.714], [9.466, 1.776, 11.816], [7.77, 8.082, 7.992], [5.438, 6.968, 10.848], [9.337, 6.931, 9.819], [9.162, 8.438, 5.744], [3.307, 0.58, 7.872], [7.966, 6.8, 8.962], [10.16, 0.383, 12.349], [-0.087, 3.052, 12.088], [0.934, 4.253, 5.965], [2.46, 3.953, 12.026], [4.21, 3.451, 8.758], [7.579, 1.107, 9.601], [6.284, 0.284, 12.365], [1.103, 9.137, 9.055], [6.861, 9.576, 11.453], [0.987, 2.714, 5.344], [4.421, 3.505, 10.361], [1.383, 4.032, 7.495], [1.86, 5.415, 5.332], [4.829, 0.07, 7.62], [1.186, 3.123, 9.929], [9.048, 1.499, 10.24], [2.594, 0.757, 6.417], [7.766, 3.491, 6.412], [5.824, 6.648, 17.274], [0.278, 0.039, 5.536], [2.464, 6.873, 5.802], [5.724, 8.457, 11.443], [0.528, 1.597, 7.725], [0.225, 6.985, 10.663], [1.073, 1.298, 6.195], [8.613, 2.894, 17.518], [7.522, 0.856, 15.879], [7.579, 4.577, 20.632], [1.304, 8.075, 24.304], [-0.166, 8.078, 22.91], [-1.044, 1.148, 19.463], [7.804, 8.086, 22.703], [1.306, 1.073, 24.303], [7.304, 8.285, 20.718], [8.929, 9.645, 21.055], [3.56, 4.65, 18.865], [0.158, -0.674, 24.724], [8.953, 4.733, 19.136], [1.305, 4.571, 24.301], [9.222, 2.824, 23.188], [1.197, 2.819, 20.436], [6.558, 4.577, 24.288], [2.603, 6.324, 24.674], [3.968, 6.326, 23.198], [2.277, 0.845, 20.58], [2.602, -0.676, 24.679], [6.471, 2.601, 20.432], [2.852, 3.074, 16.322], [7.722, -0.454, 18.78], [7.805, 1.076, 22.706], [3.134, 2.098, 13.688], [-0.163, 4.574, 22.905], [3.966, -0.675, 23.201], [2.314, 4.512, 20.661], [3.033, 7.126, 18.528], [3.506, 9.761, 20.915], [5.295, 3.973, 16.767], [2.55, 8.079, 22.718], [3.488, 6.04, 14.609], [8.932, 6.287, 21.132], [4.964, 1.427, 15.453], [3.802, 2.975, 20.95], [5.08, 8.076, 22.905], [3.969, 2.824, 23.198], [-0.456, 2.98, 19.167], [8.936, 2.99, 21.043], [5.082, 1.074, 22.911], [7.558, 3.542, 15.116], [9.223, 6.326, 23.187], [2.18, 8.125, 20.658], [7.855, 6.329, 24.656], [5.412, -0.677, 24.723], [6.557, 8.077, 24.29], [7.808, 4.577, 22.703], [5.032, 6.368, 19.41], [0.158, 2.826, 24.725], [7.853, -0.672, 24.666], [2.554, 1.072, 22.717], [0.989, -0.63, 20.96], [-0.53, 9.712, 19.235], [5.864, 1.562, 17.951], [6.56, 1.074, 24.294], [9.22, -0.672, 23.191], [2.602, 2.821, 24.674], [6.972, 8.56, 17.665], [7.604, 0.895, 20.547], [5.082, 4.577, 22.904], [5.413, 2.829, 24.719], [0.16, 6.323, 24.719], [3.7, 6.361, 21.0], [7.853, 2.827, 24.659], [-0.403, 6.406, 19.514], [2.554, 4.571, 22.718], [4.994, 2.938, 19.111], [-0.164, 1.076, 22.909], [5.414, 6.327, 24.718], [6.375, -0.509, 21.095], [5.741, 9.708, 16.609], [0.682, 2.412, 17.486], [-0.417, 9.502, 17.068], [8.202, 7.675, 16.162], [8.76, 2.298, 15.793], [4.233, 3.145, 15.068], [1.146, 6.231, 20.92], [4.984, 6.864, 14.038], [0.699, 8.084, 19.276], [6.803, 5.105, 16.551], [6.322, 5.691, 14.721], [5.779, 8.201, 19.24], [5.121, 6.11, 12.196], [1.386, 0.184, 18.737], [2.353, 5.638, 17.576], [6.415, 6.361, 20.884], [6.141, 4.664, 19.085], [3.615, 2.402, 11.836], [2.107, 1.244, 17.278], [8.587, 7.773, 19.012], [0.178, 6.594, 17.131], [1.066, 4.903, 18.788], [3.256, 1.728, 18.735], [-0.46, 7.982, 16.011]]}, "run_times": ["melt and quench of 2 cells with the learned potential PET-MAD, 64 runs (168 atoms): 2,813 to 6,024 s each on 4 vCPUs (AMD EPYC, Intel Xeon).", "r²SCAN relaxation, 128 runs (168 atoms): 122 to 810 s each on 16 vCPUs (AMD EPYC, Intel Xeon).", "HSE06 single point, 4 runs (168 atoms): 427 to 714 s each on 16 vCPUs (AMD EPYC, Intel Xeon)."]}